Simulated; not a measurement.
{"material": "A free film of tetragonal (P4₂/nmc) HfO2 with (101) faces, 5 layers of cations thick, at its crystal's own lattice, with 3 × (NH3 taken up) on each face of the cell", "series": ["A free film of tetragonal (P4₂/nmc) HfO2 with (101) faces, 5 layers of cations thick, at its crystal's own lattice, with both faces ended alike. What changes is the ending.", "A free film of HfO2 with faces that come from the fluorite cube's {111}, 5 layers of cations thick, at its crystal's own lattice, with 3 × (NH3 taken up) on each face of the cell. What changes is the phase and its face.", "A free film of tetragonal (P4₂/nmc) HfO2 with (101) faces, 5 layers of cations thick, at its crystal's own lattice, with n × (NH3 taken up) on each face of the cell. What changes is the number n.", "A free film of a compound in the phase tetragonal (P4₂/nmc) with (101) faces, 5 layers of cations thick, at its crystal's own lattice, with 3 × (NH3 taken up) on each face of the cell. What changes is the compound."], "method": "Plane-wave PAW DFT in VASP 6.6.1, with static nuclei and a 600 eV cutoff, on a neutral periodic film of Hf20O40H18N6 with 14 Å of vacuum and a dipole correction. It was cut from the crystal's r²SCAN+rVV10 structure (indexed on a cell of 3.565, 3.565 and 5.157 Å at 90.0°, 90.0° and 90.0°), with a face of 7.131 × 7.212 Å at 60.4°. Energies are on a 1×2 k-mesh that is shifted off Γ. Levels are on a 2×2 one with Γ, which can miss a band's edge, and so are HSE06's energies, as differences from r²SCAN+rVV10's. One-shot HSE06 is HSE06's energy and levels on r²SCAN+rVV10's orbitals, without self-consistency. There is no vibrational energy, substrate or electrode. The learned potential PET-MAD, with an electrostatic term of ours, relaxed 686 arrangements of a face on 1 cut of the crystal, with the inside held, and then 48 whole films. It also relaxed 12 starts made from the forms that like films take at another thickness or strain, in a smaller cell or in a like compound. With steps from PET-MAD, r²SCAN+rVV10 relaxed 7 structures, and this is the lowest that keeps the phase. The others ended -0.10, -0.18, +0.24, +0.28, -0.33 and +0.46 eV from it. No larger cell was searched, and no other phase unless this film or a like one fell into it. Every atom was free, with no symmetry. The other functionals' values are single points on that structure and on its crystal's. By our own marks, a film keeps its phase if at most a twentieth of its middle layers' bonds break, as few are new, and as vectors they lie within 0.3 Å of the crystal's on average, and keep 40% of the differences between their lengths. A bond that moves by over 1.2 Å counts as broken.", "known_errors": ["r²SCAN+rVV10's adsorption energies of water, with no vibrations, against 10 heats measured on oxides' powders: 39% off on average (our mark is 25%), and 10 are too large in size; the changes between them are 59% off (mark 50%), and 26 of 33 go the right way. This missed our marks.", "r²SCAN+rVV10's adsorption energies of water and ammonia, with no vibrations, against 6 from thermal desorption off single faces of TiO2 and MgO: 24% off on average (our mark is 25%), and 5 are too large in size; the changes between them are 40% off (mark 50%), and 6 of 6 go the right way. This met our marks.", "r²SCAN+rVV10's surface energies with water, against 7 measured on powders: 62% off on average (our mark is 25%), and 0 are too large in size; the changes between them are 92% off (mark 50%), and 13 of 17 go the right way. This missed our marks.", "The crystals' ionisation energies in HSE06, one-shot or self-consistent, against 9 from photoemission on oxides and GaN: 7% off on average (our mark is 10%), and 3 are too large in size; the changes between them are 71% off (mark 50%), and 24 of 27 go the right way. This missed our marks.", "A search with twice the effort, from another seed, found a lower form, by over 0.02 J/m², in 3 of 34 films with an ending or moved ions that keep their phase. The largest gain was 0.09 J/m², or 8% of their mean surface energy.", "The records give the forms so found, but a film with no such start may have missed as much.", "With hydrogen on the faces, the levels depend on which of several nearly tied arrangements is lowest. In 33 of our first 94 watered films with several forms, those within 0.1 eV of each other differed by over 0.5 eV in the vacuum's step, and by up to 1.9 eV, or 30% of an ionisation energy.", "In PBEsol, Quantum ESPRESSO's energies for each area differ from VASP's by 1.1% on average, in 82 of our bare films.", "On average over the 348 of our bare HfO2 films that had both, one-shot HSE06 differs from self-consistent HSE06 by 0.3% in the energy for each area, +0.05 eV (+0.6%) in the ionisation energy and +0.13 eV (+2.5%) in the gap.", "Another code, our DFT code, with its own PAW files, puts the polar, antipolar and tetragonal crystals' r²SCAN+rVV10 energies over the monoclinic's within 2.1 meV per cation of VASP's, and within 3.5%."], "doubts": ["Some of these results are doubtful; see the notes after them."], "thickness_at_the_crystal's_density_nm": 1.47, "r²SCAN+rVV10_phase": "Of the 64 bonds that its middle has as cut, it has broken 2, and it has made 0 new. As vectors they lie 0.20 Å from the crystal's, and have 100% of the differences between their lengths. The coordination there is 6.5. So it keeps its phase. It is only metastable, as another film that was found lies 0.33 eV a cell (17 meV per cation) lower in r²SCAN+rVV10, at the same lattice. Of the 64 bonds that that one's middle has as cut, it has broken 8, and it has made 0 new. As vectors they lie 0.48 Å from the crystal's, and have 124% of the differences between their lengths. The coordination there is 6.6. So it has left its phase, as it was cut. Of the compound's crystals that we calculated, each turned and strained to fit, the nearest to its middle is polar orthorhombic (Pca2₁), with the atoms a root-mean-square 0.08 Å off, and the next is rhombohedral (R3), at 0.25 Å.", "energies": {"about": "The film's energy over that of its crystal and the gases, for the area of its two faces, so it's their mean. The cell takes up 6 NH3, as free molecules at 0 K.", "surface_energy_J_per_m2": {"r²SCAN+rVV10": 0.368, "r²SCAN": 0.298, "PBEsol": 0.19, "LDA": 0.018, "one-shot HSE06": 0.339, "spread_as_percent_of_the_main_value": 95}, "the_compound's_usual_phase": "monoclinic (P2₁/c)", "the_film's_energy_over_that_phase's_crystal_and_the_gases_meV_per_cation": {"r²SCAN+rVV10": 230.5, "r²SCAN": 230.7, "PBEsol": 187.7, "LDA": 119.7, "one-shot HSE06": 250.1}, "its_own_crystal's_part_of_that_meV_per_cation": {"r²SCAN+rVV10": 127.8, "r²SCAN": 147.5, "PBEsol": 134.8, "LDA": 114.6, "one-shot HSE06": 155.5}, "coverage": "6.71 × (NH3 taken up) per nm²", "energy_of_the_change_from_the_bare_film_eV": {"for": "each (NH3 taken up)", "r²SCAN+rVV10": -1.106, "r²SCAN": -0.946, "PBEsol": -0.979, "LDA": -1.357, "one-shot HSE06": -0.803, "methods_agree_on_the_sign": "yes"}}, "r²SCAN+rVV10_stress": {"about": "The film's stress beyond its crystal's, as the mean of its two faces. It's positive where a face would shrink, and x is along the cell's first axis.", "surface_stress_N_per_m": {"xx": 0.09, "yy": -1.78, "xy": -1.19}}, "levels_eV": {"the_top's_vacuum_over_the_bottom's": {"r²SCAN+rVV10": 0.0, "r²SCAN": 0.0, "PBEsol": 0.0, "LDA": 0.0}, "about_the_edges": "Against the vacuum beside each face. The film's own edges are its last filled and first empty levels, wherever in the film they lie. The crystal's edges are those of the bulk, placed by the mean potential at the middle layers' cations, so they leave out surface states and confinement.", "the_film's_own_edges": {"r²SCAN+rVV10": {"top": {"ionisation_energy": 4.41, "electron_affinity": 0.61}, "bottom": {"ionisation_energy": 4.42, "electron_affinity": 0.62}, "gap": 3.8}, "one-shot HSE06": {"top": {"ionisation_energy": 5.16, "electron_affinity": 0.69}, "bottom": {"ionisation_energy": 5.16, "electron_affinity": 0.7}, "gap": 4.46}}, "the_crystal's_edges": {"r²SCAN+rVV10": {"top": {"ionisation_energy": 5.22, "electron_affinity": 0.04}, "bottom": {"ionisation_energy": 5.22, "electron_affinity": 0.05}, "gap": 5.18}, "one-shot HSE06": {"top": {"ionisation_energy": 5.93, "electron_affinity": -0.42}, "bottom": {"ionisation_energy": 5.93, "electron_affinity": -0.42}, "gap": 6.35}}, "change_in_the_crystal's_ionisation_energy_from_the_bare_film_as_the_faces'_mean": {"r²SCAN+rVV10": -2.46, "one-shot HSE06": -2.45, "methods_agree_on_the_sign": "yes"}}, "r²SCAN+rVV10_structure": {"about": "Coordinations are Hoppe's effective ones, with their weighted bond lengths. An anion's charge is Bader's, with its hydrogens'. A face's anions are those down to 1.2 Å under its outer layer of cations.", "space_group_within_0.05_A": "P-1", "its_cut_leaves_two_like_faces": true, "the_crystal": {"coordination": 6.8, "bond_A": 2.143, "bader_charge_e": 2.68, "anions": ["8 O on 4 cations at 2.21 Å, -1.34 e"]}, "layers_of_cations_from_the_top": {"coordination": [6.5, 6.6, 6.5, 6.6, 6.5], "bond_A": [2.131, 2.12, 2.135, 2.12, 2.131], "bader_charge_e": [2.64, 2.66, 2.67, 2.66, 2.64]}, "spacings_between_them_A": [2.945, 2.945, 2.946, 2.945], "their_changes_from_the_crystal's_percent": [0.4, 0.4, 0.4, 0.4], "each_face's_anions_and_any_foreign_ones_inside": {"top": ["3 NH3 on 1 cation at 2.38 Å, +0.03 e", "2 O on 2 cations at 2.04 Å, -1.30 e", "4 O on 3 cations at 2.11 Å, -1.33 e", "2 O on 4 cations at 2.18 Å, -1.34 e"], "bottom": ["3 NH3 on 1 cation at 2.38 Å, +0.03 e", "2 O on 2 cations at 2.04 Å, -1.30 e", "4 O on 3 cations at 2.11 Å, -1.33 e", "2 O on 4 cations at 2.18 Å, -1.34 e"]}, "cell_A": [[7.131, 0.0, 0.0], [3.565, 6.269, 0.0], [0.0, 0.0, 32.1]], "fractional_positions": {"H": "0.8318 0.8145 0.7819; 0.5967 0.0337 0.7786; 0.7605 0.4039 0.7707; 0.3834 0.3865 0.7706; 0.0022 0.3697 0.7603; 0.1602 0.6151 0.7601; 0.6279 0.8179 0.7549; 0.9434 0.1814 0.7442; 0.3952 0.5828 0.7425; 0.5304 0.0666 0.2576; 0.9818 0.4682 0.2558; 0.2972 0.8315 0.2451; 0.7655 0.0340 0.2400; 0.9234 0.2798 0.2397; 0.5423 0.2625 0.2294; 0.1650 0.2458 0.2294; 0.3290 0.6152 0.2216; 0.0937 0.8342 0.2181", "N": "0.7054 0.9027 0.7628; 0.8828 0.3440 0.7498; 0.3056 0.5026 0.7491; 0.6200 0.1467 0.2509; 0.0425 0.3056 0.2502; 0.2200 0.7464 0.2373", "O": "0.5037 0.6979 0.7205; 0.0221 0.9725 0.7121; 0.4313 0.0961 0.7030; 0.9542 0.6253 0.6987; 0.6136 0.3016 0.6829; 0.0789 0.2659 0.6641; 0.2493 0.6773 0.6520; 0.6230 0.7741 0.6514; 0.8275 0.9837 0.6278; 0.3275 0.3316 0.6155; 0.7710 0.4108 0.6130; 0.2760 0.9558 0.6110; 0.9412 0.6181 0.5797; 0.4325 0.5939 0.5708; 0.9584 0.0694 0.5635; 0.5431 0.0217 0.5629; 0.1173 0.2817 0.5306; 0.6166 0.2736 0.5246; 0.1331 0.7247 0.5200; 0.6479 0.6956 0.5184; 0.2775 0.9545 0.4816; 0.7925 0.9254 0.4801; 0.3088 0.3761 0.4756; 0.8056 0.3682 0.4694; 0.3810 0.6286 0.4372; 0.9668 0.5801 0.4367; 0.4930 0.0561 0.4293; 0.9841 0.0318 0.4202; 0.6492 0.6939 0.3891; 0.1544 0.2390 0.3870; 0.5972 0.3187 0.3845; 0.0975 0.6656 0.3722; 0.3022 0.8755 0.3487; 0.6761 0.9724 0.3481; 0.8464 0.3837 0.3359; 0.3117 0.3480 0.3170; 0.9711 0.0244 0.3014; 0.4940 0.5536 0.2971; 0.9031 0.6772 0.2880; 0.4216 0.9517 0.2796", "Hf": "0.7642 0.9565 0.6895; 0.7562 0.4878 0.6833; 0.2707 0.4078 0.6812; 0.2846 0.9258 0.6802; 0.0888 0.2690 0.5948; 0.1130 0.7717 0.5937; 0.6223 0.2430 0.5895; 0.6043 0.7403 0.5892; 0.9680 0.5731 0.5006; 0.4747 0.0745 0.5004; 0.4514 0.5749 0.4997; 0.9576 0.0774 0.4996; 0.3210 0.9096 0.4109; 0.3030 0.4067 0.4106; 0.8125 0.8777 0.4064; 0.8364 0.3805 0.4053; 0.6408 0.7238 0.3199; 0.6545 0.2419 0.3188; 0.1692 0.1619 0.3168; 0.1611 0.6932 0.3106"}}, "notes_on_the_results": {"doubts": ["The bare film that its change counts from is only metastable, 0.09 J/m² over one that has left the phase, in r²SCAN+rVV10.", "No barrier towards the lower film was calculated, so this one may only rest on a shoulder on the way there."]}, "run_times": ["a crystal's r²SCAN+rVV10 relaxation in VASP, with steps from PET-MAD, 6 runs (12 atoms): 264 to 519 s each on 8 vCPUs (AMD EPYC).", "a search of the faces with the learned potential PET-MAD, 5 runs (60 to 84 atoms): 212 to 1,658 s each on 16 vCPUs (AMD EPYC).", "a film's r²SCAN+rVV10 relaxation in VASP, with steps from PET-MAD, 10 runs (60 to 84 atoms): 738 to 1,629 s each on 16 vCPUs (AMD EPYC, Intel Xeon).", "relaxations with the learned potential PET-MAD, 4 runs (60 to 84 atoms): 65 to 157 s each on 8 vCPUs (AMD EPYC, Intel Xeon).", "a film's single points in VASP, in r²SCAN+rVV10, r²SCAN, PBEsol and the LDA, with Bader's charges by critic2, 2 runs (60 to 84 atoms): 1,176 to 1,821 s each on 16 vCPUs (AMD EPYC).", "a film's one-shot HSE06 single point in VASP, after one in r²SCAN+rVV10 (84 atoms): 1,016 s on 32 vCPUs (AMD EPYC).", "a crystal's single points in VASP, in r²SCAN+rVV10, r²SCAN, PBEsol and the LDA, with Bader's charges by critic2, 2 runs (12 atoms): 244 to 288 s each on 8 vCPUs (AMD EPYC).", "a crystal's one-shot HSE06 single point in VASP, after one in r²SCAN+rVV10, 3 runs (12 atoms): 135 to 234 s each on 8 vCPUs (AMD EPYC).", "a crystal's r²SCAN+rVV10 relaxation in VASP, with steps from PET-MAD, 3 runs (12 to 24 atoms): 415 to 482 s each on 16 vCPUs (AMD EPYC).", "a crystal's single points in VASP, in r²SCAN+rVV10, r²SCAN, PBEsol and the LDA, with Bader's charges by critic2 (12 atoms): 176 s on 16 vCPUs (AMD EPYC).", "a film's one-shot HSE06 single point in VASP, after one in r²SCAN+rVV10 (60 atoms): 1,180 s on 16 vCPUs (AMD EPYC).", "a molecule's r²SCAN+rVV10 relaxation in VASP, and its single points in the other functionals (4 atoms): 344 s on 16 vCPUs (Intel Xeon)."]}